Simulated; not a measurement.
{"formula": "Li6Ce2UN6", "space_group": "P-31m", "property": "Bader charges", "method": {"name": "r²SCAN, with Bader's analysis of the density", "program": "our DFT code", "known_error": "In our tests on over 100 crystals, our DFT code's and VASP's mean charges of an element differed by 0.01 e in the median, and by about 0.3 e at most, in perchlorates, where our DFT code's match a calculation with all the electrons."}, "notes": ["A Bader charge is not an oxidation state: in a salt it's usually smaller, and in an alloy it also counts how the atoms share the space.", "Our own script averages the atoms' charges, and gives any maximum of the density on a bond between two like atoms of a non-metal or metalloid to those atoms.", "Electrons between the atoms, as in an electride, count as an atom's unless the density has a maximum there.", "The values leave out spin–orbit coupling.", "The remaining notes are on the crystal's structure and ground state.", "r²SCAN leaves the 4f electron of trivalent Ce at the Fermi level, which can make an insulator a metal. A partly filled 4f shell has several states in r²SCAN, and a calculation can end in one that is up to 0.1 eV per atom above the lowest.", "A partly filled 5f shell has several states in r²SCAN, and a calculation can end in one that is up to 0.1 eV per atom above the lowest, with another gap and another ranking of the magnetic orders. In our tests, r²SCAN's volumes for metals with moments on uranium ran from 4% too small to 7% too large. In our tests against measurement, r²SCAN bound U₂N₃ too strongly, by 0.12 to 0.15 eV per atom, though it had UN's formation energy right.", "r²SCAN can give a metal moments that are too large, or that the real one lacks, and can choose the wrong order."], "caution": "The crystal's structure or ground state is in some doubt; see the notes after the results.", "values": {"mean_charges_e": {"Li": 0.86, "Ce": 1.9, "U": 2.29, "N": -1.87}, "mean_basin_volumes_Å3": {"Li": 3.3, "Ce": 17.5, "U": 16.3, "N": 18.3}}, "structure": {"cell": {"a": 6.185, "c": 5.45}, "sites": [["Li", "6k", 0.3243, 0, 0.3972], ["Ce", "2c", "1/3", "2/3", 0], ["U", "1a", 0, 0, 0], ["N", "6k", 0.3125, 0, 0.7736]], "relaxed_in": "r²SCAN", "starting_structure": "a calculated one, made by putting other elements into a structure from the Materials Project or the Crystallography Open Database and relaxing it with the learned potential PET-OMat"}, "ground_state": {"method": "r²SCAN", "program": "our DFT code", "energy_above_hull_meV_per_atom": 0, "magnetic_order": "antiferromagnetic"}, "notes_on_the_results": {"notes": ["The remaining notes are on the crystal's structure and ground state.", "The ground state's moments on uranium are the spins alone, without the orbital moments that spin–orbit coupling brings. The real moments on uranium, and their order, may be quite different, and in many such metals they vanish.", "The ground state's Fermi level lies about 0.1 eV above a gap of about 0.4 eV, with 2 electrons between them for every 30 atoms, and about 0.2 eV below a gap of about 0.4 eV, with 2 holes between them for every 30 atoms. DFT can miss strong correlation in the 5f bands of uranium, so the real states at the Fermi level may be quite different."]}, "run_times": {"this_property": ["Our DFT code, r²SCAN single point with Bader charges (30 atoms, 320 k-points, spin-polarised): 56 s on 16 vCPUs (Intel Xeon)."]}}